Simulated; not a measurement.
{"fragment": "cyclo[CCH(O)CHCHCH]", "formula": "C5H4O", "face": "Cu(111)", "about": "Part of a network of reactions for the thermal atomic layer deposition of Cu on itself. The slab was cut from the crystal at rev-vdW-DF2's lattice (a = 3.608 Å), and is 6.2 Å thick, with its lowest 50% of atoms held. In rev-vdW-DF2's tests of this slab with Cl, CO and an adatom, a finer k-mesh than the energies' moved an energy of adsorption by up to 0.02 eV (1.4%), a wider cell (where the site was the same) by 0.03 eV (2.2%), and more held layers by 0.04 eV (3.0%), where the percentages are of those energies' mean size.", "method": "Plane-wave PAW DFT. rev-vdW-DF2 made the structures and vibrations, from starts that learned potentials proposed, and r²SCAN+rVV10, optB88-vdW and RPBE are single points on those structures. optB88-vdW is close kin to rev-vdW-DF2, so their agreement shows little, and RPBE has no dispersion, so it binds large fragments too weakly. A star marks what is adsorbed. Each fragment is alone in its cell on a clean face, where a film that grows is crowded and rough. Energies are electronic, with no zero-point energy unless they say so. The slab is Cu64, with its lowest 32 atoms held, in a cell of 0.90 nm² by 22.5 Å, with a dipole correction. Its k-mesh is 2×2 shifted for structures and 4×4 shifted for energies, which are extrapolated from a Gaussian smearing of 0.2 eV. Each energy had a search for lower electronic states. rev-vdW-DF2's also tested for a magnet, and the other methods have spin only where it found one. Free molecules and solids were relaxed in rev-vdW-DF2 too, in cells and meshes of their own, and each method has one cutoff for them and the slab. Atoms count as bonded within 1.22 times the sum of their covalent radii plus 0.1 Å, and hollows of different stacking aren't told apart. Wavenumbers are with the slab held still, so by the reduced mass the stretch of a bond to one of its atoms is too low, by up to about half where that atom is much the lighter.", "search": "The learned potential PET-MAD relaxed 112 starts, which were made by docking it at random sites. It then tried 96 changes to the lowest. Another learned potential relaxed 144 more starts. DFT relaxed 5 of the proposed structures.", "known_errors": ["Against 9 binding energies of H, O and small molecules on Ru, Rh and Ir, derived from measurements, the mean absolute error was 0.33 eV (29% of the mean size) in rev-vdW-DF2, 0.49 (43%) in r²SCAN+rVV10, 0.33 (29%) in optB88-vdW and 0.29 (25%) in RPBE. In rev-vdW-DF2, all of them were too strong. RPBE's error is mostly that of NH₃ and two alkanes, which it binds too weakly or not at all. In rev-vdW-DF2, 7 differences between them of over 0.2 eV (0.61 on average) were 25% off, and 100% had the right sign. So rev-vdW-DF2 missed our pass mark (0.2 eV and 25%, with differences under 50% off and 85% right in sign). Trends between faces are barely tested. No measured case had a halogen, a precursor or a large ligand, or was on Mo or a compound.", "A random 75 early fragments were searched again, about three times as hard and from another seed. In rev-vdW-DF2 that found a state over 0.1 eV lower (3% of a mean formation energy) in 6 of them, by at most 0.8 eV. The larger ones among them had had about 50 to 65 starts on PET-MAD, where later ones have 112."], "first_starts_that_became_something_else_on_PET-MAD": {"cyclo[C(O)CCHCHCH]* + H*": 19, "cyclo[C(O)CHCHCHCH]*": 1, "[O][CH]1[C][CH]2[CH][CH]12*": 1, "[CH]1[CH][C]2[O][CH]2[CH]1*": 1, "others": 2}, "formation_energy_eV": {"reaction": "H2O(g) + 5 CH4(g) → cyclo[CCH(O)CHCHCH]* + 9 H2(g)", "rev-vdW-DF2": 7.45, "r²SCAN+rVV10": 7.91, "optB88-vdW": 7.33, "RPBE": 9.26, "range": "1.93 eV, 24% of their mean size (0.58 eV without RPBE)", "signs": "agree"}, "in_rev-vdW-DF2": {"bonded": "O to 2 Cu; C to 2 Cu", "bonds_to_the_slab_Å": {"O1–Cu(s)": [1.99, 2.02], "C4–Cu(s)": [1.95, 2.19]}, "own_bonds_Å": {"O1–C2": 1.42, "C2–C4": 1.54, "C4–C5": 1.39, "C5–C7": 1.47, "C2–C9": 1.51, "C7–C9": 1.35}, "bader_charge_e": -0.88, "bader_charges_e": {"O1": -1.05, "C2": 0.5, "C4": -0.34, "C5": -0.08, "C7": -0.03, "C9": -0.04}, "work_function_eV": {"clean": 5.02, "with_it": 4.47}, "d_band_centre_of_the_bonded_atoms_when_clean_eV": -2.44, "largest_move_of_a_slab_atom_Å": 0.18, "wavenumbers_cm-1": "62 72 135 179 221 263 307 427 542 587 665 756 788 811 868 920 977 1005 1031 1081 1146 1197 1226 1314 1380 1542 2792 3058 3102 3129", "poses_and_their_eV_above_it_on_the_structures_mesh": [["O to 2 Cu; C to 2 Cu", 0.0], ["O to 2 Cu; C to 2 Cu", 0.05], ["O to 2 Cu; C to 2 Cu", 0.08]], "structure_Å": "O1 0.00 0.00 1.54; C2 1.11 -0.26 2.39; H3 0.96 -1.25 2.89; C4 2.47 -0.39 1.68; C5 3.38 0.26 2.49; H6 4.47 0.23 2.41; C7 2.69 0.97 3.57; H8 3.19 1.59 4.32; C9 1.36 0.73 3.49; H10 0.58 1.09 4.16; Cu(s) -0.47 -1.32 0.09; Cu(s) 0.73 1.01 -0.01; Cu(s) 3.28 0.91 0.13; Cu(s) 2.20 -1.39 0.02"}, "run_times": ["a search for a fragment's poses with the learned potential PET-MAD (74 atoms): 1,051 s on 16 vCPUs (Intel Xeon).", "relaxations with a learned potential, and not DFT (74 atoms): 30 s on one shared H100.", "rev-vdW-DF2 relaxation of a slab, 6 runs (64 to 74 atoms): 33 to 211 s each on 16 vCPUs (AMD EPYC, Intel Xeon).", "rev-vdW-DF2 single point on a slab, with a search for lower electronic states, 3 runs (64 to 74 atoms): 61 to 372 s each on 16 vCPUs (AMD EPYC, Intel Xeon).", "r²SCAN+rVV10 single point on a slab, with a search for lower electronic states, 2 runs (64 to 74 atoms): 156 to 256 s each on 16 vCPUs (AMD EPYC).", "optB88-vdW single point on a slab, with a search for lower electronic states, 2 runs (64 to 74 atoms): 51 to 87 s each on 16 vCPUs (AMD EPYC).", "RPBE single point on a slab, with a search for lower electronic states, 2 runs (64 to 74 atoms): 42 to 65 s each on 16 vCPUs (AMD EPYC).", "rev-vdW-DF2 force constants of an adsorbate by finite differences in the DFT code, 2 runs (74 atoms): 447 to 448 s each on 16 vCPUs (AMD EPYC)."]}